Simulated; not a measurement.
{"material": "ScPd on AlN(10-10)", "family": "contacts to nitride semiconductors", "design": {"semiconductor": "AlN", "face": "(10-10)", "contact": "ScPd"}, "name": "ScPd on AlN(10-10)", "semiconductor": "AlN", "semiconductor_face": "(10-10)", "contact": "ScPd", "contact_structure": "relaxed from COD 1523179", "contact_space_group": "Pm-3m", "spin": "none, so any magnetic order is left out", "terminating_element": null, "segregated_element": null, "method": "Periodic cells of alternating semiconductor and contact, each with two interfaces and its own orientation of the contact, which takes the strain. The learned potential PET-MAD chose each cell's endings and arrangement. Our DFT code then relaxed all but the semiconductor's middle in r²SCAN (PAW, 480 eV). A barrier joins r²SCAN's Fermi level to the bulk's HSE06 band edges through the electrostatic potential in that middle, with spin–orbit coupling in the valence edge. It and the interface energy are means of the cell's two interfaces. The interface energy is against the bulk semiconductor and the strained contact, whose strain energy is the learned potential's, at the chemical potentials given, which are in the middle of any range that is left free, and against the pure element for any added atoms. That with no reservoir has each cell at the potentials that favour it least, of those that the two crystals allow. A relaxation has settled once its forces are under 0.12 eV/Å and the next step promises under 0.03 eV, or once they are under 0.35 eV/Å and two steps have gained under 0.03 eV.", "check_against_measurements": {"summary": "This method failed its comparison with measurements on such contacts. Against published electron barriers of 13 contacts on GaN and AlN, it was 1.16 eV off (root mean square), though studies of n-type and p-type layers differ by more than that among themselves. Within one study, the difference between two contacts was 1.00 eV off, which is worse than the 0.42 eV of predicting none. AlGaN₂, BN, most compounds and interface energies are unchecked. That comparison came before the search was made to favour stoichiometric faces, and a rerun of most of its cases was still worse than predicting none. The calculated gaps of GaN and AlN are 3.15 and 5.61 eV, against a measured 3.43 (Liu et al., MRS Proceedings) and 6.02 (Physical Review B 82, 075208, 2010). So these values are this method's, and aren't known to be a real contact's.", "properties": {}}, "notes": ["every interface is clean and at 0 K; the search lets the outer 3 to 4 Å of each crystal mix, which for a reactive metal can take up most or all of the contact, as that may be only 11 Å thick", "the search is short and can miss the lowest arrangement, and the barriers have no image lowering or band bending", "the k-mesh is shifted to leave out the zone's centre, so states at a band's very edge aren't sampled; a negative barrier means that the Fermi level lies in the band, and its size is rough", "VASP supplied the band edges' small steps from the k-mesh to the true extrema, and the spin–orbit shift", "in choosing the cells, any more or less N than a stoichiometric face has was priced at whichever end of the semiconductor's range of chemical potentials favours it least"], "electron_barrier_eV": 2.75, "hole_barrier_eV": 2.85, "hse06_band_gap_eV": 5.61, "interface_energy_J_per_m2": 0.91, "interface_energy_with_no_reservoir_J_per_m2": 1.0, "values_are": "means over the cells", "cells_without_a_result": 0, "barrier_standard_error_eV": 0.19, "barrier_standard_error_is": "from the 0.27 eV by which such a contact's cells usually scatter", "chemical_potentials_against_the_elements_eV": {"Al": -1.63, "N": -1.63, "Sc": -0.93, "Pd": -0.93}, "cells": [{"contact_face": "(110)", "contact_strains_percent": [6.8, -5.7], "area_angstrom2": 30.9, "formula": "Al36N36Pd12Sc12", "electron_barrier_eV": 2.87, "hole_barrier_eV": 2.74, "interface_energy_J_per_m2": 0.71, "k_mesh": [6, 6, 1], "largest_force_eV_per_angstrom": 0.087, "relaxation_settled": true, "thickest_mixed_layer_angstrom": 0.0, "contact_atoms": 24, "contact_atoms_over_3.6_angstrom_from_the_semiconductors": 16, "structure_from_the_learned_potential": {"lattice_angstrom": [[3.106, 4.974, 0.0], [-3.106, 4.974, 0.0], [1.555, 0.015, 38.409]], "species": ["Sc", "Sc", "Pd", "Pd", "Pd", "Pd", "Sc", "Sc", "Al", "Al", "N", "N", "N", "N", "Al", "Al", "Al", "Al", "N", "N", "N", "N", "Al", "Al", "Al", "N", "Al", "N", "Al", "N", "Al", "N", "Al", "N", "Al", "N", "Al", "N", "Al", "N", "Al", "N", "Al", "N", "Al", "N", "Al", "N", "Al", "N", "Al", "N", "Al", "N", "Al", "N", "Al", "N", "Al", "N", "Al", "N", "Al", "N", "Al", "Al", "N", "N", "N", "N", "Al", "Al", "Al", "Al", "N", "N", "N", "N", "Al", "Al", "Sc", "Sc", "Pd", "Pd", "Pd", "Pd", "Sc", "Sc", "Sc", "Pd", "Sc", "Pd", "Sc", "Pd", "Sc", "Pd"], "cartesian_positions_angstrom": [[-0.004, 0.302, -15.756], [-0.004, 5.275, -15.756], [-1.56, 2.8, -15.646], [1.546, 2.801, -15.646], [1.544, 5.373, -13.553], [-1.561, 5.373, -13.554], [-0.005, 7.787, -13.247], [-0.005, 2.814, -13.247], [-0.002, 4.995, -11.229], [-0.002, 9.969, -11.229], [-0.002, 8.07, -11.202], [-0.002, 3.096, -11.202], [-1.554, 5.585, -10.326], [1.552, 5.585, -10.327], [1.552, 7.478, -10.309], [-1.554, 7.478, -10.309], [-1.554, 4.98, -8.505], [1.552, 4.979, -8.505], [-1.553, 3.085, -8.527], [1.552, 3.084, -8.527], [-0.002, 0.6, -7.629], [-0.002, 5.573, -7.629], [-0.0, 7.472, -7.618], [-0.0, 2.498, -7.618], [0.0, 4.987, -5.821], [-0.0, 3.089, -5.836], [0.0, 0.014, -5.821], [-0.0, 8.062, -5.836], [-1.553, 2.501, -4.931], [1.553, 5.576, -4.931], [1.553, 2.501, -4.931], [-1.553, 5.576, -4.931], [1.553, 4.988, -3.138], [1.553, 3.089, -3.138], [-1.553, 4.988, -3.138], [-1.553, 3.089, -3.138], [0.0, 2.501, -2.242], [0.0, 0.602, -2.242], [0.0, 7.475, -2.242], [0.0, 5.576, -2.242], [0.0, 0.014, -0.448], [0.0, 8.062, -0.448], [0.0, 4.988, -0.448], [0.0, 3.089, -0.448], [1.553, 2.501, 0.448], [-1.553, 5.576, 0.448], [-1.553, 2.501, 0.448], [1.553, 5.576, 0.448], [-1.553, 4.988, 2.242], [-1.553, 3.089, 2.242], [1.553, 4.988, 2.242], [1.553, 3.089, 2.242], [0.0, 7.475, 3.138], [0.0, 5.576, 3.138], [0.0, 2.501, 3.138], [0.0, 0.602, 3.138], [0.0, 4.988, 4.931], [0.0, 3.089, 4.931], [0.0, 0.014, 4.931], [0.0, 8.062, 4.931], [-1.553, 2.502, 5.822], [1.553, 5.577, 5.835], [1.553, 2.502, 5.822], [-1.553, 5.577, 5.835], [-1.552, 4.988, 7.617], [1.554, 4.988, 7.617], [1.554, 3.09, 7.629], [-1.552, 3.09, 7.629], [0.0, 0.6, 8.528], [0.0, 5.574, 8.528], [0.002, 2.495, 8.504], [0.002, 7.469, 8.504], [0.002, 9.967, 10.309], [0.002, 4.993, 10.309], [0.002, 3.101, 10.324], [0.002, 8.074, 10.324], [1.554, 5.588, 11.201], [-1.552, 5.588, 11.201], [-1.551, 7.486, 11.227], [1.555, 7.486, 11.227], [1.554, 5.304, 13.247], [-1.552, 5.304, 13.247], [-0.004, 7.864, 13.556], [-0.003, 2.891, 13.556], [-0.001, 0.324, 15.646], [-0.001, 5.297, 15.646], [-1.553, 2.798, 15.758], [1.553, 2.798, 15.758], [1.553, 5.268, 18.002], [-0.002, 2.772, 18.097], [-1.553, 5.268, 18.002], [-0.002, 7.745, 18.097], [1.55, 2.787, 20.407], [-0.002, 0.296, 20.315], [-1.556, 2.787, 20.407], [-0.002, 5.269, 20.315]]}, "structure_relaxed_in_r2scan": {"lattice_angstrom": [[3.106, 4.974, 0.0], [-3.106, 4.974, 0.0], [1.554, 0.025, 38.319]], "species": ["Sc", "Sc", "Pd", "Pd", "Pd", "Pd", "Sc", "Sc", "Al", "Al", "N", "N", "N", "N", "Al", "Al", "Al", "Al", "N", "N", "N", "N", "Al", "Al", "Al", "N", "Al", "N", "Al", "N", "Al", "N", "Al", "N", "Al", "N", "Al", "N", "Al", "N", "Al", "N", "Al", "N", "Al", "N", "Al", "N", "Al", "N", "Al", "N", "Al", "N", "Al", "N", "Al", "N", "Al", "N", "Al", "N", "Al", "N", "Al", "Al", "N", "N", "N", "N", "Al", "Al", "Al", "Al", "N", "N", "N", "N", "Al", "Al", "Sc", "Sc", "Pd", "Pd", "Pd", "Pd", "Sc", "Sc", "Sc", "Pd", "Sc", "Pd", "Sc", "Pd", "Sc", "Pd"], "cartesian_positions_angstrom": [[-0.002, 0.308, -15.701], [-0.002, 5.282, -15.701], [-1.555, 2.811, -15.649], [1.551, 2.811, -15.649], [1.551, 5.424, -13.504], [-1.555, 5.424, -13.504], [-0.002, 7.823, -13.252], [-0.002, 2.85, -13.252], [-0.001, 5.007, -11.241], [-0.001, 9.981, -11.241], [-0.001, 8.08, -11.197], [-0.001, 3.107, -11.197], [-1.554, 5.592, -10.309], [1.552, 5.592, -10.309], [1.552, 7.483, -10.325], [-1.554, 7.483, -10.325], [-1.553, 4.985, -8.519], [1.553, 4.985, -8.519], [-1.553, 3.09, -8.52], [1.553, 3.09, -8.52], [-0.0, 0.602, -7.622], [-0.0, 5.575, -7.622], [-0.0, 7.475, -7.627], [-0.0, 2.501, -7.627], [-0.0, 4.987, -5.83], [-0.0, 3.088, -5.828], [-0.0, 0.014, -5.83], [-0.0, 8.062, -5.828], [-1.553, 2.501, -4.931], [1.553, 5.576, -4.931], [1.553, 2.501, -4.931], [-1.553, 5.576, -4.931], [1.553, 4.988, -3.138], [1.553, 3.089, -3.138], [-1.553, 4.988, -3.138], [-1.553, 3.089, -3.138], [0.0, 2.501, -2.242], [0.0, 0.602, -2.242], [0.0, 7.475, -2.242], [0.0, 5.576, -2.242], [0.0, 0.014, -0.448], [0.0, 8.062, -0.448], [0.0, 4.988, -0.448], [0.0, 3.089, -0.448], [1.553, 2.501, 0.448], [-1.553, 5.576, 0.448], [-1.553, 2.501, 0.448], [1.553, 5.576, 0.448], [-1.553, 4.988, 2.242], [-1.553, 3.089, 2.242], [1.553, 4.988, 2.242], [1.553, 3.089, 2.242], [0.0, 7.475, 3.138], [0.0, 5.576, 3.138], [0.0, 2.501, 3.138], [0.0, 0.602, 3.138], [0.0, 4.988, 4.931], [0.0, 3.089, 4.931], [0.0, 0.014, 4.931], [0.0, 8.062, 4.931], [-1.553, 2.501, 5.831], [1.553, 5.575, 5.83], [1.553, 2.501, 5.831], [-1.553, 5.575, 5.83], [-1.553, 4.988, 7.628], [1.553, 4.988, 7.628], [1.553, 3.088, 7.624], [-1.553, 3.088, 7.624], [0.0, 0.603, 8.522], [0.0, 5.576, 8.522], [0.0, 2.498, 8.521], [0.0, 7.472, 8.521], [-0.0, 9.97, 10.328], [-0.0, 4.996, 10.328], [-0.0, 3.105, 10.311], [-0.0, 8.079, 10.311], [1.553, 5.594, 11.2], [-1.553, 5.594, 11.2], [-1.553, 7.495, 11.244], [1.553, 7.495, 11.244], [1.552, 5.34, 13.256], [-1.553, 5.34, 13.256], [-0.0, 7.914, 13.509], [-0.0, 2.94, 13.509], [-0.001, 0.337, 15.654], [-0.001, 5.31, 15.654], [-1.554, 2.806, 15.707], [1.552, 2.806, 15.707], [1.552, 5.245, 17.975], [-0.001, 2.721, 18.026], [-1.554, 5.245, 17.975], [-0.001, 7.695, 18.026], [1.552, 2.779, 20.35], [-0.001, 0.272, 20.302], [-1.554, 2.779, 20.35], [-0.001, 5.245, 20.302]]}}, {"contact_face": "(110)", "contact_strains_percent": [6.8, -5.7], "area_angstrom2": 46.3, "formula": "Al53N53Pd19Sc18", "electron_barrier_eV": 2.64, "hole_barrier_eV": 2.97, "interface_energy_J_per_m2": 1.12, "rough_electron_barriers_at_the_semiconductors_upper_and_lower_faces_from_the_field_in_its_middle_eV": [2.99, 2.3], "k_mesh": [6, 4, 1], "largest_force_eV_per_angstrom": 0.087, "relaxation_settled": true, "thickest_mixed_layer_angstrom": 0.0, "contact_atoms": 37, "contact_atoms_over_3.6_angstrom_from_the_semiconductors": 24, "structure_from_the_learned_potential": {"lattice_angstrom": [[3.106, 4.974, 0.0], [-6.212, 4.974, 0.0], [3.107, 0.495, 38.547]], "species": ["Pd", "Pd", "Sc", "Sc", "Pd", "Sc", "Pd", "Pd", "Pd", "Sc", "Sc", "Sc", "N", "Al", "Al", "N", "Al", "N", "N", "N", "N", "Al", "Al", "Al", "Al", "Al", "N", "Al", "N", "N", "N", "N", "N", "Al", "Al", "Al", "Al", "N", "Al", "N", "Al", "N", "Al", "N", "Al", "N", "Al", "N", "Al", "N", "Al", "N", "Al", "N", "Al", "N", "Al", "N", "Al", "N", "Al", "N", "Al", "N", "Al", "N", "Al", "N", "Al", "N", "Al", "N", "Al", "N", "Al", "N", "Al", "N", "Al", "N", "Al", "N", "Al", "N", "Al", "N", "Al", "N", "Al", "N", "Al", "N", "Al", "N", "Al", "N", "Al", "Al", "Al", "N", "N", "N", "Al", "Al", "Al", "N", "N", "N", "N", "N", "Al", "N", "Al", "Al", "N", "Al", "N", "Al", "Sc", "Pd", "Sc", "Sc", "Pd", "Pd", "Pd", "Sc", "Sc", "Sc", "Pd", "Pd", "Pd", "Sc", "Pd", "Sc", "Pd", "Sc", "Pd", "Sc", "Pd", "Sc", "Pd", "Sc", "Pd"], "cartesian_positions_angstrom": [[-1.481, 4.7, -16.071], [-0.492, 1.782, -15.974], [-0.008, 7.25, -15.899], [1.162, 4.017, -15.775], [-2.637, 7.799, -15.674], [-4.247, 5.422, -15.653], [-0.055, 0.143, -13.829], [0.262, 5.536, -13.782], [-2.492, 5.468, -13.664], [-1.156, 2.864, -13.235], [-1.26, 8.055, -13.054], [-4.258, 7.431, -12.995], [-0.003, 3.053, -11.333], [-3.121, 9.947, -11.311], [0.005, 4.996, -11.288], [-3.133, 3.078, -11.255], [-3.06, 5.008, -11.244], [-3.109, 8.006, -11.238], [-4.665, 5.577, -10.368], [1.553, 5.556, -10.354], [-1.52, 5.55, -10.306], [-1.57, 2.479, -10.314], [-1.559, 7.439, -10.26], [1.524, 2.5, -10.254], [-4.66, 4.981, -8.525], [1.553, 4.99, -8.517], [-1.551, 3.068, -8.542], [-1.545, 4.966, -8.5], [-1.555, 8.059, -8.518], [1.544, 3.09, -8.513], [-3.108, 5.57, -7.64], [0.002, 0.597, -7.64], [0.002, 5.57, -7.628], [0.001, 7.465, -7.61], [-3.107, 7.468, -7.605], [-0.007, 2.49, -7.605], [-3.107, 4.987, -5.819], [-3.104, 3.089, -5.839], [0.001, 0.014, -5.82], [-3.107, 8.062, -5.836], [0.002, 4.986, -5.815], [-0.002, 3.088, -5.836], [-1.553, 7.475, -4.931], [-1.553, 5.576, -4.931], [1.553, 2.501, -4.931], [-4.659, 5.576, -4.931], [-1.553, 2.501, -4.931], [1.553, 5.576, -4.931], [-1.553, 4.988, -3.138], [-1.553, 3.089, -3.138], [-4.659, 4.988, -3.138], [-1.553, 8.062, -3.138], [1.553, 4.988, -3.138], [1.553, 3.089, -3.138], [-3.106, 2.501, -2.242], [0.0, 5.576, -2.242], [-3.106, 7.475, -2.242], [-3.106, 5.576, -2.242], [0.0, 2.501, -2.242], [0.0, 0.602, -2.242], [0.0, 4.988, -0.448], [0.0, 3.089, -0.448], [-3.106, 4.988, -0.448], [-3.106, 3.089, -0.448], [0.0, 0.014, -0.448], [-3.106, 8.062, -0.448], [-1.553, 2.501, 0.448], [1.553, 5.576, 0.448], [-1.553, 7.475, 0.448], [-1.553, 5.576, 0.448], [1.553, 2.501, 0.448], [-4.659, 5.576, 0.448], [1.553, 4.988, 2.242], [1.553, 3.089, 2.242], [-1.553, 4.988, 2.242], [-1.553, 3.089, 2.242], [-4.659, 4.988, 2.242], [-1.553, 8.062, 2.242], [0.0, 2.501, 3.138], [0.0, 0.602, 3.138], [-3.106, 2.501, 3.138], [0.0, 5.576, 3.138], [-3.106, 7.475, 3.138], [-3.106, 5.576, 3.138], [0.0, 0.014, 4.931], [-3.106, 8.062, 4.931], [0.0, 4.988, 4.931], [0.0, 3.089, 4.931], [-3.106, 4.988, 4.931], [-3.106, 3.089, 4.931], [1.552, 2.501, 5.82], [-4.662, 5.576, 5.84], [-1.554, 2.502, 5.816], [1.554, 5.574, 5.838], [-1.551, 7.475, 5.817], [-1.552, 5.577, 5.838], [1.556, 4.981, 7.62], [-4.657, 4.982, 7.625], [-1.553, 4.989, 7.623], [-1.552, 3.094, 7.61], [-1.547, 8.059, 7.617], [1.548, 3.086, 7.627], [-3.102, 7.464, 8.495], [0.011, 7.485, 8.503], [-0.013, 2.502, 8.507], [-3.109, 5.568, 8.538], [0.019, 5.586, 8.539], [-0.012, 0.606, 8.549], [-3.04, 8.082, 10.266], [-0.093, 3.109, 10.28], [-0.002, 4.979, 10.314], [-3.093, 3.1, 10.317], [-3.071, 9.952, 10.331], [-3.11, 5.005, 10.341], [-1.536, 5.598, 11.183], [-1.536, 7.483, 11.192], [-4.66, 5.521, 11.268], [-1.572, 2.591, 11.311], [1.55, 2.678, 11.474], [1.576, 5.414, 12.527], [-1.07, 5.281, 13.165], [-5.013, 5.112, 13.232], [-3.062, 3.084, 13.492], [-2.819, 7.321, 13.645], [-0.195, 2.71, 13.746], [1.986, 3.58, 15.457], [-2.044, 1.878, 15.575], [-3.042, 5.28, 15.748], [0.546, 0.986, 15.946], [-0.521, 4.48, 15.993], [-1.491, 7.845, 15.984], [0.001, 2.744, 18.051], [-3.608, 6.905, 18.055], [-0.997, 6.138, 18.116], [1.56, 5.247, 18.026], [-5.164, 4.407, 18.092], [-2.563, 3.621, 18.114], [-2.101, 1.911, 20.425], [0.549, 1.146, 20.36], [-3.077, 5.264, 20.439], [-0.531, 4.4, 20.377], [2.103, 3.635, 20.311], [-1.529, 7.742, 20.456]]}, "structure_relaxed_in_r2scan": {"lattice_angstrom": [[3.106, 4.974, 0.0], [-6.212, 4.974, 0.0], [3.122, 0.526, 38.51]], "species": ["Pd", "Pd", "Sc", "Sc", "Pd", "Sc", "Pd", "Pd", "Pd", "Sc", "Sc", "Sc", "N", "Al", "Al", "N", "Al", "N", "N", "N", "N", "Al", "Al", "Al", "Al", "Al", "N", "Al", "N", "N", "N", "N", "N", "Al", "Al", "Al", "Al", "N", "Al", "N", "Al", "N", "Al", "N", "Al", "N", "Al", "N", "Al", "N", "Al", "N", "Al", "N", "Al", "N", "Al", "N", "Al", "N", "Al", "N", "Al", "N", "Al", "N", "Al", "N", "Al", "N", "Al", "N", "Al", "N", "Al", "N", "Al", "N", "Al", "N", "Al", "N", "Al", "N", "Al", "N", "Al", "N", "Al", "N", "Al", "N", "Al", "N", "Al", "N", "Al", "Al", "Al", "N", "N", "N", "Al", "Al", "Al", "N", "N", "N", "N", "N", "Al", "N", "Al", "Al", "N", "Al", "N", "Al", "Sc", "Pd", "Sc", "Sc", "Pd", "Pd", "Pd", "Sc", "Sc", "Sc", "Pd", "Pd", "Pd", "Sc", "Pd", "Sc", "Pd", "Sc", "Pd", "Sc", "Pd", "Sc", "Pd", "Sc", "Pd"], "cartesian_positions_angstrom": [[-1.512, 4.66, -16.078], [-0.497, 1.724, -15.995], [-0.042, 7.246, -15.868], [1.139, 4.024, -15.724], [-2.657, 7.825, -15.718], [-4.256, 5.411, -15.578], [-0.061, 0.137, -13.805], [0.288, 5.578, -13.782], [-2.453, 5.488, -13.657], [-1.112, 2.856, -13.268], [-1.236, 8.09, -13.036], [-4.268, 7.396, -12.97], [-0.001, 3.064, -11.304], [-3.111, 9.964, -11.318], [0.019, 5.006, -11.322], [-3.143, 3.11, -11.218], [-3.04, 5.03, -11.257], [-3.113, 8.027, -11.202], [-4.654, 5.601, -10.357], [1.557, 5.57, -10.342], [-1.504, 5.564, -10.295], [-1.572, 2.494, -10.333], [-1.561, 7.447, -10.266], [1.52, 2.519, -10.253], [-4.656, 4.992, -8.549], [1.553, 5.003, -8.537], [-1.551, 3.076, -8.529], [-1.54, 4.974, -8.52], [-1.556, 8.069, -8.502], [1.544, 3.103, -8.493], [-3.104, 5.575, -7.634], [0.006, 0.603, -7.634], [0.004, 5.576, -7.619], [0.001, 7.473, -7.62], [-3.106, 7.475, -7.614], [-0.008, 2.498, -7.614], [-3.107, 4.989, -5.834], [-3.104, 3.09, -5.829], [0.001, 0.016, -5.834], [-3.107, 8.063, -5.825], [0.002, 4.988, -5.828], [-0.002, 3.088, -5.826], [-1.553, 7.475, -4.931], [-1.553, 5.576, -4.931], [1.553, 2.501, -4.931], [-4.659, 5.576, -4.931], [-1.553, 2.501, -4.931], [1.553, 5.576, -4.931], [-1.553, 4.988, -3.138], [-1.553, 3.089, -3.138], [-4.659, 4.988, -3.138], [-1.553, 8.062, -3.138], [1.553, 4.988, -3.138], [1.553, 3.089, -3.138], [-3.106, 2.501, -2.242], [0.0, 5.576, -2.242], [-3.106, 7.475, -2.242], [-3.106, 5.576, -2.242], [0.0, 2.501, -2.242], [0.0, 0.602, -2.242], [0.0, 4.988, -0.448], [0.0, 3.089, -0.448], [-3.106, 4.988, -0.448], [-3.106, 3.089, -0.448], [0.0, 0.014, -0.448], [-3.106, 8.062, -0.448], [-1.553, 2.501, 0.448], [1.553, 5.576, 0.448], [-1.553, 7.475, 0.448], [-1.553, 5.576, 0.448], [1.553, 2.501, 0.448], [-4.659, 5.576, 0.448], [1.553, 4.988, 2.242], [1.553, 3.089, 2.242], [-1.553, 4.988, 2.242], [-1.553, 3.089, 2.242], [-4.659, 4.988, 2.242], [-1.553, 8.062, 2.242], [0.0, 2.501, 3.138], [0.0, 0.602, 3.138], [-3.106, 2.501, 3.138], [0.0, 5.576, 3.138], [-3.106, 7.475, 3.138], [-3.106, 5.576, 3.138], [0.0, 0.014, 4.931], [-3.106, 8.062, 4.931], [0.0, 4.988, 4.931], [0.0, 3.089, 4.931], [-3.106, 4.988, 4.931], [-3.106, 3.089, 4.931], [1.552, 2.5, 5.833], [-4.66, 5.574, 5.831], [-1.554, 2.502, 5.828], [1.554, 5.574, 5.827], [-1.55, 7.473, 5.828], [-1.552, 5.575, 5.83], [1.557, 4.984, 7.628], [-4.659, 4.982, 7.636], [-1.55, 4.991, 7.637], [-1.553, 3.096, 7.605], [-1.545, 8.057, 7.611], [1.55, 3.086, 7.622], [-3.1, 7.464, 8.507], [0.012, 7.488, 8.522], [-0.013, 2.499, 8.516], [-3.109, 5.569, 8.53], [0.018, 5.59, 8.529], [-0.008, 0.605, 8.534], [-3.027, 8.088, 10.253], [-0.093, 3.107, 10.269], [0.012, 4.986, 10.325], [-3.089, 3.108, 10.312], [-3.091, 9.968, 10.342], [-3.114, 5.009, 10.356], [-1.535, 5.6, 11.179], [-1.53, 7.495, 11.214], [-4.666, 5.536, 11.266], [-1.57, 2.617, 11.331], [1.562, 2.702, 11.466], [1.552, 5.421, 12.513], [-1.083, 5.296, 13.174], [-5.046, 5.155, 13.237], [-3.081, 3.119, 13.485], [-2.833, 7.366, 13.637], [-0.212, 2.738, 13.718], [1.985, 3.604, 15.444], [-2.059, 1.876, 15.522], [-3.066, 5.294, 15.732], [0.537, 1.039, 15.936], [-0.531, 4.488, 15.968], [-1.485, 7.834, 15.987], [-0.017, 2.748, 18.019], [-3.61, 6.93, 18.026], [-1.009, 6.143, 18.098], [1.546, 5.244, 18.01], [-5.163, 4.44, 18.076], [-2.575, 3.618, 18.101], [-2.137, 1.909, 20.406], [0.552, 1.167, 20.349], [-3.055, 5.283, 20.431], [-0.547, 4.334, 20.349], [2.093, 3.641, 20.283], [-1.54, 7.825, 20.43]]}}], "notes_on_the_results": {"notes": ["the search could add or remove atoms at the chemical potentials given, as if from a reservoir, and the interface energy includes what that gained; had the two crystals been their only source, with pure elements left over, the same cells would give 1.00 J/m², or less if those elements reacted in turn"]}, "run_times": ["structure search with the learned potential PET-MAD, 4 runs (96 to 196 atoms): 429 to 798 s each on 16 vCPUs (AMD EPYC, Intel Xeon).", "r²SCAN relaxation in our DFT code, 2 runs (96 to 143 atoms): 117 to 183 s each on 16 vCPUs (AMD EPYC).", "r²SCAN single point in our DFT code (96 atoms): 176 s on 16 vCPUs (AMD EPYC).", "r²SCAN single point in our DFT code (143 atoms): 214 s on 16 vCPUs (AMD EPYC)."]}